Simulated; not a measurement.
{"formula": "Co2FeAl", "space_group": "Fm-3m", "property": "surface energy and work function", "of": {"face": "(1 0 0)", "terminations": ["2 Co, with FeAl at 1.41 Å beneath it as cut", "FeAl, with 2 Co at 1.41 Å beneath it as cut"]}, "method": {"name": "r²SCAN on a slab", "program": "dft", "known_error": "In our r²SCAN tests on four faces of Fe and Ni, work functions were 0.25 to 1.0 eV too low, and Fe's mean surface energy matched measurement; other magnets' are untested."}, "notes": ["The slab was started in the crystal's magnetic order, and no other was tried at the face.", "The surface stress is rough: in our test on one face of a metal, it went from 0.8 to 1.9 N/m with the mesh and the thickness.", "The moments are sizes, for each element's outermost atoms, however deep those lie. Each is within a sphere whose radius is about 0.4 of its atom's shortest bond, so a change in that bond at the face changes the value by that alone.", "The cut breaks 25.0 Co–Al (2.45 Å), 25.0 Co–Fe (2.45 Å), 12.5 Co–Co (2.83 Å) and 12.5 Fe–Al (2.83 Å) bonds per nm², for the two new faces together.", "The slab's two sides differ, so its energy and stress are their means, and any pair of numbers is in the order of the terminations.", "The slab is bare and stoichiometric. A learned potential (PET-OMat) chose its cut and starting positions, from which r²SCAN relaxed it, with its middle held. A reconstruction may have been missed, and no other thickness was tried.", "The remaining notes are on the crystal's structure and ground state.", "r²SCAN can give a metal moments that are too large, or that the real one lacks, and can choose the wrong order."], "values": {"mean_surface_energy_J_per_m2": 2.78, "work_function_eV": [4.13, 3.94], "mean_tensile_surface_stress_averaged_over_directions_N_per_m": 2.7, "outer_atoms_move_out_from_slab_middle_A": [{"Co": 0.12}, {"Al": 0.03, "Fe": -0.07}], "moment_within_spheres_of_topmost_atoms_μB": [{"Co": 1.93, "Fe": 3.05}, {"Co": 1.57, "Fe": 3.13}], "their_moment_within_spheres_in_the_crystal_μB": [{"Co": 1.3, "Fe": 2.93}, {"Co": 1.3, "Fe": 2.93}]}, "structure": {"cell": {"a": 5.659}, "sites": [["Co", "8c", 0.25, 0.25, 0.25], ["Fe", "4a", 0, 0, 0], ["Al", "4b", 0.5, 0.5, 0.5]], "relaxed_in": "r²SCAN", "starting_structure": "a calculated one from the Materials Project", "slab": {"atoms": 16, "thickness_A": 11.3, "surface_cell": {"a": 4.0, "b": 4.0, "gamma": 90.0}}}, "ground_state": {"method": "r²SCAN", "program": "dft", "energy_above_hull_meV_per_atom": 0, "magnetic_order": "ferromagnetic"}, "run_times": {"this_property": ["The learned potential PET-OMat, first guess at the structure, which DFT may not use (4 atoms): 10 s on 4 vCPUs (AMD EPYC).", "The learned potential PET-OMat, screening and relaxations of candidate slabs, 3 runs (at most 96 atoms): from 32 s (1 face) to 60 s (7 faces) on 16 vCPUs (AMD EPYC), summing to 2.1 min.", "r²SCAN relaxation in a fixed cell, 5 runs (spin-polarised, cell with vacuum): from 90 s (16 atoms, 81 k-points, 4 steps) to 8.3 min (32 atoms, 54 k-points, 6 steps) on 16 vCPUs (AMD EPYC), summing to 26 min.", "r²SCAN single point, 6 runs (spin-polarised): from 69 s (16 atoms, 196 k-points, cell with vacuum) to 15 min (32 atoms, 112 k-points, cell with vacuum) on 16 vCPUs, summing to 25 min.", "r²SCAN single point, 3 runs (4 atoms, spin-polarised): from 62 s (4,508 k-points) to 2.2 min (4,620 k-points) on 4 vCPUs (AMD EPYC), summing to 4.3 min.", "r²SCAN relaxation in a fixed cell, with its SCF unconverged (16 atoms, 81 k-points, spin-polarised, cell with vacuum): 91 s on 16 vCPUs (AMD EPYC).", "Together these used 15 vCPU-hours.", "These runs were for 5 cuts of its faces together."]}}